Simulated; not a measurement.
{"defect": "a vacancy of O", "place": "5.5 Å into the amorphous HfO₂ from interface 1, amorphous In₃GaZn₂O₈ under amorphous HfO₂", "stack": "amorphous HfO₂ on amorphous In₃GaZn₂O₈", "series": ["the O vacancy in a stack of amorphous HfO₂ on amorphous In₃GaZn₂O₈, by its depth at interface 1, amorphous In₃GaZn₂O₈ under amorphous HfO₂"], "model": "The clean cell has 260 atoms and is 11.0 × 11.0 Å in the plane. It repeats 14 Å of amorphous In₃GaZn₂O₈ and 12 Å of amorphous HfO₂, with no vacuum. The periodic stack has 14 Å of amorphous In₃GaZn₂O₈ and 12 Å of amorphous HfO₂, with two abrupt interfaces and no hydrogen. Both glasses were melted and quenched together, with walls to keep their cations from mixing, on the learned potential NEP89, and then annealed on the learned potential PET-MAD, while a restraint kept the layers from polarising along the normal. This one was chosen from 8 that r²SCAN relaxed, by their energies, gaps, built-in fields and odd coordinations. It was quenched as InGaZnO₄, and In then replaced half of the Ga, evenly in depth and on the sites with more neighbours. r²SCAN aged it by keeping whichever of 812 local disturbances lowered it, and relaxed its atoms and its period at a fixed area. The glass rearranged on that replacement, with atoms moving by up to 2.3 Å, so a site may have other neighbours than in the InGaZnO₄ stack. The disorder of so small a cell leaves a built-in field of about 0.4 V/nm in the amorphous In₃GaZn₂O₈, in r²SCAN. It is one model of many possible local structures.", "method": "Plane-wave PAW DFT in our DFT code, with waves that fade out about a cutoff of 510 eV and end at 561, the one k-point (¼, ¼, ¼) and 0.01 eV of Gaussian smearing. The meta-GGA r²SCAN and the screened hybrid HSE06 each relaxed all the atoms, at a fixed lattice. The learned potential PET-MAD, which knows no charge, relaxed 40 starts near this site and proposed 6 forms. Rough neutral single points, and then the relaxed states' orbitals, suggested which charges could be stable with the Fermi level between about -0.5 and 3.9 eV on HSE06's scale below. No charge past ±4 was tried, nor past ±2 in a cell that differs from the clean one only by an O atom or an added H. r²SCAN relaxed the likeliest forms, and some that were built by rule, with the charge +2 or 0. In each charge that it held, it also relaxed any new form among the lowest two that another learned potential found from those forms and 32 or more distortions. That search had two rounds, whose starts and forms are counted together, repeats included. The second had more and other distortions, and handed up to twice as many forms to r²SCAN. HSE06 relaxed the lowest of them and further starts, with the charge +2 or 0. Each charge's lowest state was then solved again, in every functional, with a free spin and a search for lower electronic states. A charge counts only if it stays at the defect. Its periodic images are removed by this study's own solution of Komsa and Pasquarello's model, with a Gaussian charge and a fitted dipole between layers of calculated permittivity, lined up at the far atoms. As a check, HSE06 relaxed each state again in a cell of twice the area, without that search. A layer's band edges are calculated apart, in the same functional on a k-mesh, and lined up by the potential at its inner atoms. They are the bulk material's, and lack a thin layer's confinement, though a monolayer's are those of the lone sheet. A crystal's have r²SCAN's shift from spin–orbit coupling, which nothing else has, and a glass's lie in the tails of its bands. No energy has vibrations or temperature.", "known_errors": "Against 10 measured levels of dangling bonds at Si and SiC under SiO₂, HSE06 was 0.58 eV off on average (28% of the gap). That failed our check, as it did no better between like cases than predicting no change. On Si its +1/0 levels were on average 0.31 eV too low (28%), and its 0/−1 levels 0.13 eV too high (12%). On SiC those of a C adatom over a second-layer C, which may not be the measured centre, were 2.01 eV too high (62%). Against 46 measured levels of main-group defects in bulk crystals, placed in the middle of such stacks' channels, HSE06 gave a value for 43, and was 0.13 eV off on average (7% of the gap). That missed our marks, but beat predicting no change between like cases. Against 24 measured levels of transition metals placed likewise, HSE06 was 0.18 eV off on average (13% of the gap). That passed our check. Against 9 measured levels in insulators, which are less surely assigned, HSE06 gave a value for 7, and was 0.54 eV off on average (8% of the insulator's calculated gap), mostly too low. That missed our marks, but beat predicting no change between like cases. Against 36 measured valence offsets at insulators, HSE06 was 0.73 eV off on average (36% of their size), mostly too low. That missed our marks, but beat predicting no change between like cases. HSE06's isotropic hyperfine couplings were a median of 22% from 9 measured ones. That missed our marks, but beat predicting no change between like cases. A 4×4 k-mesh moved r²SCAN's formation energies of seven defects by up to 0.03 eV (about 1%) in a stack on Si that is 12 Å wide, and a Si vacancy's by 0.18 eV (about 5%) in one of 11 Å. The search for forms had one round unless the method says two, and it can miss a lower one, above all in a glass. After one round, a harder search put some charge over 0.1 eV lower in r²SCAN in 18 of 70 random defects, by 0.55 eV on average (19% of those formation energies) and up to 1.3. After two, a third round did so in 8 of 50 others, by 0.47 eV on average (23% of those formation energies) and up to 1.0. A state with fewer than two unpaired electrons had our DFT code's light search for lower electronic states, and its standard one lowered none of 180 such states. In 139 defects, VASP's r²SCAN levels on the same structures differed by 0.02 eV on average (0.8% of the first layer's HSE06 gap).", "notes": ["In r²SCAN charge +2 lies 0.86 eV lower, by its relaxation alone, once the defect has moved to a site nearby, which isn't counted here.", "No vacancy was annealed. An ionic glass can close up around an ionised one, so charge +2 may reach lower forms, which would raise its levels. In two bulk cells of amorphous IGZO, anneals gained 0.5 to 0.9 eV, though much of that may have been the glass's own ageing.", "None of the other charges that were tried gave HSE06 a deep level in that range. This cell can't show a shallow level.", "The defect may have further levels in its own layer's wider gap, since a charge whose orbital lies in the bands of amorphous In₃GaZn₂O₈ can't be kept on it here."], "conventions": "Edges, levels and orbitals count from each functional's own valence edge of amorphous In₃GaZn₂O₈, where that layer comes nearest to the defect. A formation energy has the Fermi level there, and exchanges atoms with O₂ molecules. Atoms keep their numbers in the clean stack. The near atoms' places count from the defect's centre, with z across the layers. Each is at its periodic image nearest that, so a bond may cross the cell's edge. An IAO charge is an atom's charge in our DFT code's intrinsic atomic orbitals.", "the_site_in_the_clean_stack_in_HSE06": {"atoms": [{"atom": "O140", "bonds_angstrom": ["Hf 2.130", "Hf 2.131", "Hf 2.182", "Hf 2.640"], "bond_angles_degrees": [83.0, 103.5, 106.5, 107.7, 110.7, 137.1], "iao_charge": -0.8}], "distances_between_its_neighbours_angstrom": [3.19, 3.39, 3.44, 3.55, 3.87, 4.44]}, "band_edges_eV": {"HSE06": {"amorphous In₃GaZn₂O₈": {"valence": 0.0, "conduction": 2.26}, "amorphous HfO₂": {"valence": -0.47, "conduction": 5.09}}, "HISS": {"amorphous In₃GaZn₂O₈": {"valence": 0.0, "conduction": 3.19}, "amorphous HfO₂": {"valence": -0.51, "conduction": 5.85}}, "TASK": {"amorphous In₃GaZn₂O₈": {"valence": 0.0, "conduction": 2.07}, "amorphous HfO₂": {"valence": -0.65, "conduction": 4.67}}, "r²SCAN": {"amorphous In₃GaZn₂O₈": {"valence": 0.0, "conduction": 1.18}, "amorphous HfO₂": {"valence": -0.56, "conduction": 3.88}}}, "lowest held charges as the Fermi level rises through the gap of amorphous In₃GaZn₂O₈": {"HSE06": ["+2"], "HISS": ["+2"], "TASK": ["+2"], "r²SCAN": ["+2"]}, "charge_states": [{"charge": "+2", "formation_energy_eV": {"HSE06": -0.43, "HISS": -1.2, "r²SCAN": 1.57}, "in_HSE06": {"net_spin_moment_mu_B": 0, "atoms": [{"atom": "Hf154", "bonds_angstrom": {"O200": 2.024, "O241": 2.044, "O120": 2.067, "O205": 2.094, "O217": 2.169, "O71": 2.191}, "iao_charge": 1.58, "iao_charge_in_the_clean_stack": 1.58}, {"atom": "Hf165", "bonds_angstrom": {"O223": 1.987, "O138": 2.033, "O127": 2.09, "O187": 2.093, "O131": 2.178, "O71": 2.232}, "iao_charge": 1.5, "iao_charge_in_the_clean_stack": 1.5}, {"atom": "Hf159", "bonds_angstrom": {"O198": 2.017, "O131": 2.03, "O129": 2.079, "O64": 2.098, "O199": 2.241, "O217": 2.265}, "iao_charge": 1.55, "iao_charge_in_the_clean_stack": 1.59}, {"atom": "Hf179", "bonds_angstrom": {"O128": 2.055, "O190": 2.089, "O127": 2.091, "O193": 2.147, "O129": 2.264, "O97": 2.305, "O187": 2.317}, "iao_charge": 1.56, "iao_charge_in_the_clean_stack": 1.58}, {"atom": "O129", "bonds_angstrom": {"Hf159": 2.079, "Hf179": 2.264, "Hf171": 2.392}, "bond_angles_degrees": [99.6, 120.2, 134.5], "iao_charge": -0.87, "iao_charge_in_the_clean_stack": -0.86}, {"atom": "Hf143", "bonds_angstrom": {"O128": 1.978, "O130": 2.035, "O84": 2.042, "O195": 2.071, "O182": 2.122}, "iao_charge": 1.6, "iao_charge_in_the_clean_stack": 1.6}], "distances_across_the_defect_angstrom": {"Hf165–Hf179": 3.29, "Hf165–Hf159": 3.67, "Hf154–Hf165": 3.82, "Hf154–Hf159": 3.97, "Hf159–Hf179": 4.0, "Hf154–Hf179": 4.81}, "broken_bonds_angstrom": {"O129–Hf143": 3.15}, "largest_move_of_a_host_atom_angstrom": {"within 5 Å": 0.67, "beyond": 0.32}, "included_correction_for_periodic_images_eV": 0.14, "near_atoms_angstrom": {"O129": [0.81, 0.17, -1.85], "Hf165": [0.0, -2.09, 0.94], "O127": [-1.66, -1.61, -0.23], "Hf159": [2.26, 0.48, -0.39], "O217": [1.05, 1.88, 0.92], "O131": [1.9, -1.02, 0.94], "O71": [-1.28, -0.61, 2.02], "Hf154": [-0.94, 1.53, 1.73], "Hf179": [-0.86, -1.33, -2.14], "O187": [0.69, -2.6, -0.97], "O120": [-2.38, 1.72, 0.26], "O190": [-1.72, 0.55, -2.39], "O214": [-0.24, 3.04, -1.26], "O205": [0.43, 0.94, 3.2], "O138": [0.72, -2.11, 2.85], "Hf171": [-0.13, 2.04, -3.01], "Hf153": [-3.17, -1.29, 1.41], "O241": [-0.91, 3.54, 1.32], "O64": [3.07, 2.21, -1.24], "O199": [3.55, 1.41, 1.19], "O223": [-1.07, -3.72, 1.32], "O198": [3.89, -0.3, -1.28], "O128": [0.11, -1.71, -3.91], "O200": [-2.35, 1.75, 3.16], "O97": [-1.35, -3.58, -2.12], "O193": [-2.43, -1.79, -3.53], "Hf143": [1.73, -0.87, -4.67], "O182": [0.77, 0.99, -5.05], "O84": [3.37, 0.18, -4.05], "O130": [2.88, -2.54, -4.85], "O195": [1.14, -1.16, -6.63]}}, "change of HSE06's formation energy in a cell of twice the area, eV": 0.1}], "to_add_to_HSE06's_formation_energies_eV": {"with O from amorphous HfO₂ that is in equilibrium with the element Hf": -5.2}, "charges_tried_and_not_held": {"HSE06": {"0": "an electron lay in the stack's own empty states, wholly or in part"}, "r²SCAN": {"0": "an electron lay in the stack's own empty states, wholly or in part"}}, "agreement_of_the_functionals": {"formation_energies_of_one_sign": "0 of 1"}, "run_times": ["r²SCAN relaxation in our DFT code, 8 runs (259 to 260 atoms): 135 to 393 s each on 16 vCPUs (AMD EPYC).", "search of the defect's forms with the learned potential PET-MAD, 2 runs (259 atoms): 242 to 521 s each on 16 vCPUs (AMD EPYC).", "r²SCAN single point with a search for lower states in our DFT code, 2 runs (259 to 260 atoms): 209 to 267 s each on 32 vCPUs (AMD EPYC).", "r²SCAN rough single points on the proposed forms in our DFT code (259 atoms): 122 s on 16 vCPUs (AMD EPYC).", "relaxations with a learned potential, and not DFT, 2 runs (259 atoms): 10 to 13 s each on one shared H100.", "HSE06 relaxation in our DFT code, 2 runs (260 to 519 atoms): 35 to 52 s each on one H200.", "HSE06 single point with a search for lower states in our DFT code (260 atoms): 1,199 s on 32 vCPUs (AMD EPYC).", "HSE06 relaxation in our DFT code, 2 runs (259 atoms): 312 to 1,155 s each on 32 vCPUs (AMD EPYC).", "HSE06 single point with a search for lower states in our DFT code (259 atoms): 59 s on one H200.", "HISS single point with a search for lower states in our DFT code (259 atoms): 82 s on one H200.", "HISS single point with a search for lower states in our DFT code (260 atoms): 1,479 s on 32 vCPUs (AMD EPYC).", "TASK single point with a search for lower states in our DFT code, 2 runs (259 to 260 atoms): 177 to 236 s each on 32 vCPUs (AMD EPYC).", "HSE06 relaxation in our DFT code (520 atoms): 41 s on one H100."]}